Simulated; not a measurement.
{"formula": "BaLaAuSeS2", "space_group": "Cmcm", "property": "relaxed structure and formation energy", "method": {"name": "r²SCAN+rVV10", "program": "dft", "known_error": "On compounds with a large volume per atom in our tests, it missed measured formation enthalpies by 0.06 eV per atom and volumes by 1.7% on average. Its competing phases and elements may have used any of our builds. Put on one zero, their energies agreed within 0.13 meV per atom in nine of ten, but about one magnetic run in fifty ended in another state."}, "notes": ["A learned potential took the relaxation's first steps, and DFT finished it. No distortion of lower symmetry was looked for, except any that an order of spins or orbitals brings, so the crystal may be unstable against one.", "The values with spin–orbit coupling rest on a further run, with no atom moved. All the others leave it out.", "The hull is built from a list of measured and predicted phases of these elements, in the same method. Most of those were relaxed by a learned potential and then loosely by DFT, which in a few left the potential's cell as it was.", "In our tests the cohesive energies of 22 transition metals missed by 0.4 eV per atom on average, and a compound carries its elements' errors in proportion.", "Our list of phases has no other structure of this formula, so none was compared.", "The gap in r²SCAN+rVV10 is typically 20 to 30% too narrow, by our tests."], "caution": "Some of these results are doubtful; see the notes after them.", "structure": {"cell": {"a": 4.231, "b": 13.939, "c": 10.941}, "sites": [["Ba", "4c", 0, 0.2414, 0.25], ["La", "4a", 0, 0, 0], ["Au", "4c", 0, 0.5334, 0.25], ["Se", "4c", 0, 0.9139, 0.25], ["S", "8f", 0, 0.3636, 0.5637]], "relaxed_in": "r²SCAN+rVV10", "before_relaxation": {"source": "a calculated one from the Open Quantum Materials Database", "space_group": "Cmcm", "cell": {"a": 4.244, "b": 14.22, "c": 11.022}, "sites": [["Ba", "4c", 0, 0.24, 0.25], ["La", "4a", 0, 0, 0], ["Au", "4c", 0, 0.5324, 0.25], ["Se", "4c", 0, 0.9133, 0.25], ["S", "8f", 0, 0.3664, 0.564]]}}, "values": {"formation_energy_eV_per_atom": -1.847, "energy_above_hull_meV_per_atom": 44, "cohesive_energy_eV_per_atom": 5.03, "band_gap_eV": 1.96, "gap_is_direct": false, "least_direct_gap_eV": 2.05, "density_g_per_cm3": 6.34, "volume_Å3_per_atom": 26.89, "magnetic_order": "none", "formation_energy_with_spin_orbit_eV_per_atom": -1.845, "band_gap_with_spin_orbit_eV": 1.94, "least_direct_gap_with_spin_orbit_eV": 2.01, "dimensions_of_bonding": 3, "is_polar": false, "nearest_neighbours_Å": {"Au–S": 2.49, "Au–Se": 2.69, "La–S": 2.93, "Ba–Se": 3.2}, "neighbours": {"Ba": "2 Se at 3.20 Å, 6 S (4 at 3.28 and 2 at 3.83 Å) and 2 Au at 3.59 Å", "La": "4 S at 2.93 Å, 2 Se at 2.99 Å and 4 Au at 3.49 Å [LaS₄Se₂ octahedron]", "Au": "2 S at 2.49 Å, 2 Se at 2.69 Å and 4 La at 3.49 Å [AuS₂Se₂ tetrahedron, angles 104 to 111°]", "Se": "2 Au at 2.69 Å (104° apart), 2 La at 2.99 Å and 2 Ba at 3.20 Å", "S": "1 Au at 2.49 Å, 2 La at 2.93 Å and 3 Ba (2 at 3.28 and 1 at 3.83 Å)"}, "lowest_mixture_of_other_formulas": [{"formula": "LaS2", "space_group": "Pnma", "share_of_atoms": 0.5, "formation_energy_eV_per_atom": -2.184, "structure_is_from": "the Materials Project"}, {"formula": "BaSe", "space_group": "Fm-3m", "share_of_atoms": 0.333, "formation_energy_eV_per_atom": -2.395, "structure_is_from": "the Materials Project"}, {"formula": "Au", "share_of_atoms": 0.167}], "energy_above_that_mixture_meV_per_atom": 44}, "notes_on_the_results": {"notes": ["In a separate calculation of its elastic constants at 0 K, a strain lowered the structure's energy, so it came out mechanically unstable. These values are for it undistorted.", "Through its 2 Se and 6 S, Ba shares faces with 2 Ba, edges with 4 Ba, 6 La and 3 Au, and corners with 4 La and 4 Au. Through its 2 Se and 4 S, La shares edges with 6 Ba, 2 La and 4 Au, and corners with 4 Ba and 2 La (La–Se–La 133°). Through its 2 Se and 2 S, Au shares edges with 3 Ba and 4 La, and corners with 4 Ba and 2 Au (Au–Se–Au 104°).", "The formation energy is relative to bcc Ba, double hcp La, fcc Au, trigonal Se and orthorhombic S₈.", "No moments survive from a start with parallel spins.", "The band gap is indirect, from Γ to a point near k = (0, 0.67, 0). The least direct gap lies at Γ. Here k is in the reciprocal axes of the conventional cell."]}, "run_times": {"relaxation_and_ground_state": ["The learned potential PET-MAD, first guess at the structure, which DFT may not use (12 atoms): 13 s on 4 vCPUs (Intel Xeon).", "r²SCAN+rVV10 single point, 3 runs (12 atoms): from 8 s (24 k-points) to 23 s (144 k-points) on 4 vCPUs (AMD EPYC), summing to 53 s.", "r²SCAN+rVV10 relaxation (12 atoms, 40 k-points, 6 steps): 14 s on 16 vCPUs (AMD EPYC).", "r²SCAN+rVV10 single point with band energies (12 atoms, 48 k-points, bands at 52 k-points): 10 s on 16 vCPUs (AMD EPYC).", "r²SCAN+rVV10 single point with band energies, 2 runs (12 atoms, 48 k-points, bands at 8 k-points): 13 to 15 s each on 4 vCPUs (AMD EPYC).", "r²SCAN+rVV10+SOC single point with band energies (12 atoms, 24 k-points, bands at 10 k-points): 14 s on 16 vCPUs (AMD EPYC).", "Together these used 16 vCPU-minutes."]}}